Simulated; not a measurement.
{"formula": "Sr3MgGe2O8", "space_group": "P-3m1", "property": "effective masses", "method": {"name": "r²SCAN without spin–orbit coupling or phonons, as the bare bands' conductivity masses, averaged over each edge's carriers at 300 K", "program": "The DFT code and BoltzTraP2 26.3.1", "known_error": "In our tests against HSE06 with spin–orbit coupling, r²SCAN's mean masses were 8% off for the electrons of 12 semiconductors and 13% off for the holes of nine, which were mostly too light."}, "notes": ["A carrier's mass is the harmonic mean over directions.", "The distance to the next band is the least at one k-point, among the states within 0.1 eV of the edge.", "Values are capped at 50 mₑ. A heavier mass is only rough, and the interpolation's noise can make it far too light.", "The remaining notes are on the crystal's structure and ground state.", "The gap in r²SCAN is typically 20 to 30% too narrow, by our tests."], "caution": "The crystal's structure or ground state is in some doubt; see the notes after the results.", "values": {"electron_mass_mₑ": 0.41, "electron_density_of_states_mass_mₑ": 0.4, "effective_density_of_conduction_states_at_300_K_per_cm3": 6.4e+18, "conduction_bottom_at": "Γ", "distance_to_the_next_conduction_band_eV": 1.88, "hole_mass_mₑ": 2.2, "hole_masses_by_direction_mₑ": {"in the ab plane": 1.5, "along c": "over 50"}, "hole_density_of_states_mass_mₑ": 3.9, "effective_density_of_valence_states_at_300_K_per_cm3": 1.9e+20, "valence_top_at": "Γ", "distance_to_the_next_valence_band_eV": 0.08}, "structure": {"cell": {"a": 5.572, "c": 7.047}, "sites": [["Sr", "1a", 0, 0, 0], ["Sr", "2d", "1/3", "2/3", 0.354], ["Mg", "1b", 0, 0, 0.5], ["Ge", "2d", "1/3", "2/3", 0.7865], ["O", "2d", "1/3", "2/3", 0.0288], ["O", "6i", 0.1674, 0.8326, 0.6825]], "relaxed_in": "r²SCAN", "starting_structure": "a calculated one from the Alexandria database"}, "ground_state": {"method": "r²SCAN", "program": "dft", "energy_above_hull_meV_per_atom": 19, "magnetic_order": "none"}, "notes_on_the_results": {"notes": ["Holes, whose edge lies at Γ: 1.48 mₑ in the ab plane and 87 along c, with a harmonic mean of 2.20. Their density-of-states mass, with all bands and valleys, is 3.85 mₑ. At the edge's own wavevector, the next band lies 0.16 eV lower. Among the states within 0.1 eV of the edge, that vertical distance falls to about 0.08 eV.", "The remaining notes are on the crystal's structure and ground state.", "Another structure of this formula, one built by analogy with a form of Sr₃MgSi₂O₈, in space group C2/c, lies 19 meV per atom below the crystal."]}, "run_times": {"this_property": ["r²SCAN single point with band energies, 3 runs (14 atoms, 4×4×4 k-mesh): from 6 s (bands at 1 k-point) to 10 s (bands at 38 k-points) on 4 vCPUs (AMD EPYC), summing to 25 s.", "r²SCAN single point with band energies, 4 runs (14 atoms, 4×4×4 k-mesh): from 9 s (bands at 200 k-points) to 13 s (bands at 320 k-points) on 16 vCPUs (AMD EPYC), summing to 45 s.", "BoltzTraP2, band interpolation and Boltzmann transport (14 atoms, 9 bands, 491 irreducible k-points): 15 s on 4 vCPUs (AMD EPYC).", "Together these used 15 vCPU-minutes."]}}